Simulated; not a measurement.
{"formula": "SbAsSe3", "space_group": "Pnma", "property": "point defect", "of": {"defect": "interstitial As"}, "method": {"name": "HSE06 supercell at one k-point, with the atoms held where r²SCAN+rVV10 left them after a search in PBEsol, and corrected for its size", "program": "VASP 6.6.1, with our DFT code for the band gap and the permittivities, and pydefect 0.10.1 for the correction"}, "notes": ["Charges from +3 to +1 were calculated, in a supercell of 60 atoms whose images lie 9.6 Å apart. There, at one mean-value k-point, away from Γ, VASP relaxed 14 defect structures with PBEsol, and then, with r²SCAN+rVV10, the best at each charge that the defect held. A relaxation stops, often at its first step in the second functional, once it is predicted to gain under 4 meV more in the first or 8 meV in the second, and that gain is counted. One that runs out of steps may have up to 50 meV left. The size correction (after Kumagai and Oba) uses a static permittivity of 23 to 132 by axis.", "Only its likeliest places were calculated, so a lower one may have been missed. Only the nearest neighbours are listed, so longer bonds may be left out.", "The remaining notes are on the crystal's structure and ground state.", "Without spin–orbit coupling, a narrow gap in r²SCAN+rVV10 of a compound of Sb, Te, Hg or Tl can be too wide as well as too narrow."], "caution": "Some of these results are doubtful; see the notes after them.", "values": {"host_band_gap_eV": 0.93, "stable_charges": null, "transition_levels": [{"charges": "+3/+1", "above_valence_band_eV": 0.8, "below_conduction_band_eV": 0.13}, {"charges": "+1/0", "above_valence_band_eV": null, "below_conduction_band_eV": null}]}, "structure": {"cell": {"a": 9.62, "b": 3.872, "c": 13.866}, "sites": [["Sb", "4c", 0.0293, 0.25, 0.1361], ["As", "4c", 0.1468, 0.25, 0.555], ["Se", "4c", 0.1656, 0.25, 0.9725], ["Se", "4c", 0.2991, 0.25, 0.7099], ["Se", "4c", 0.5023, 0.25, 0.1199]], "relaxed_in": "r²SCAN+rVV10", "starting_structure": "a calculated one from the Alexandria database"}, "ground_state": {"method": "r²SCAN+rVV10", "program": "our DFT code", "energy_above_hull_meV_per_atom": 14, "magnetic_order": "none"}, "notes_on_the_results": {"notes": ["VASP then ran HSE06 on three of the defect's structures and on the perfect cell, with the atoms held. Those are the states that were stable in r²SCAN or might become so, and the hybrid hasn't tested any other charge. The valence-band top is the perfect cell's highest level, moved by r²SCAN's step from its k-point to the true top, and the gap of 0.9 eV is HSE06's by our DFT code. These values leave out spin–orbit coupling, which narrows the ground state's gap by 0.03 eV.", "The study in r²SCAN has these doubts. No charge more negative than +1 was calculated. The defect may rearrange again to take more carriers, so which of those are stable isn't known. The hybrid ran only on its structures, so a level beside a charge of 0 isn't settled here either.", "As the Fermi level rises through the gap, the defect's charge seems to go from +3 to +1, then 0. (+3/+1) lies 0.80 eV above the valence-band top and 0.13 eV below the conduction-band bottom. It takes more than one electron at once (negative U), and there the charge +2 lies 0.12 eV higher by a hydrogen-like estimate. (+1/0) is shallow: no supercell had that charge, and a hydrogen-like model with a calculated band mass of 0.2 free-electron masses binds it by under 0.01 eV. No negative state was found to be stable in the gap.", "Counting from the valence-band top, the study from r²SCAN+rVV10's energies, in the same gap, has (+3/+1) at 0.80 eV; (+1/0) shallow, under 0.01 eV from the conduction-band bottom by a hydrogen-like model. Not all of that study's levels are settled.", "At a charge of +3, it has 4 Se at 2.41 to 2.91 Å. At a charge of +1, it has 2 Se at 2.32 to 2.46 Å and 2 Sb at 2.70 to 2.82 Å, and one Sb atom has moved 0.9 Å away from it.", "No run was made at a charge of 0, so a deeper state there isn't ruled out. No run was made at a negative charge, since the search stops where PBEsol shows no level of the defect's own for more electrons, so such a state isn't ruled out. The search stops at a charge of +3, though the defect has more electrons to lose. So a level may be missing where the Fermi level is low."], "on_the_method": {"known_error": "This sort of defect wasn't checked systematically, but donors' levels deeper than 0.1 eV were 0.3 eV from measured ones on average, and anion vacancies' 0.5 eV."}}, "run_times": {"this_property": ["Our DFT code, r²SCAN single point, 2 runs (20 atoms): 14 s (20 k-points) and 42 s (72 k-points) on 4 vCPUs.", "Our DFT code, r²SCAN single point with band energies (20 atoms, 48 k-points, bands at 75 k-points): 3 s on one H100 GPU.", "Our DFT code, r²SCAN single point with band energies, 4 runs (20 atoms, 48 k-points): from 17 s (bands at 17 k-points) to 67 s (bands at 24 k-points) on 4 vCPUs, summing to 2.1 min.", "Our DFT code, HSE06 single point with band energies (20 atoms, 32 k-points, bands at 9 k-points): 10 min on 32 vCPUs (Intel Xeon).", "Our DFT code, r²SCAN single point with band energies (20 atoms, 48 k-points, bands at 4 k-points): 35 s on 4 vCPUs (Intel Xeon 6975P-C).", "Our DFT code, r²SCAN DFPT Γ-point phonons, permittivity and Born charges with their ground state (20 atoms, 72 k-points, further k-points of its own for the field's response): 14 s on one H100 GPU.", "pydefect, finite-size charge corrections, 20 runs: 2 to 4 s each on 4 vCPUs (AMD EPYC), summing to 58 s.", "Its runs, timed or not, include those on the perfect crystal, and the semilocal search for the defect's structures."]}}